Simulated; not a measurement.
{"formula": "Cd(NH3)2F2", "space_group": "C2/m", "property": "electric field gradients and quadrupole couplings", "method": {"name": "r²SCAN+rVV10", "program": "dft", "known_error": "In our tests on 74 crystals, 83 quadrupole couplings of various elements lay typically 10% from the measured ones, and within 25% four times in five, though small ones can be far off."}, "notes": ["The gradients are for atoms at rest. Vzz is the tensor's principal value of largest size. A coupling is the size of eQVzz/h, for the isotope's tabulated quadrupole moment Q (Stone, IAEA, INDC(NDS)-0833, 2021). A site's number counts its element's sites in the structure's order.", "Our tests had no ²H, and no ¹⁴N in a molecule. Where water or a CH₃, NH₃ or NH₄ group turns, a measured coupling is an average, and can be far smaller.", "The remaining notes are on the crystal's structure and ground state.", "The gap in r²SCAN+rVV10 is typically 20 to 30% too narrow, by our tests."], "structure": {"cell": {"a": 7.749, "b": 6.972, "c": 3.497, "beta": 97.49}, "sites": [["Cd", "2a", 0, 0, 0], ["N", "4i", 0.2926, 0, 0.0618], ["H", "4i", 0.3333, 0, 0.7976], ["H", "8j", 0.1505, 0.3828, 0.7956], ["F", "4h", 0, 0.2174, 0.5]], "relaxed_in": "r²SCAN+rVV10", "starting_structure": "a guess, made by putting other elements into another crystal's structure, and relaxing or resizing it with learned potentials"}, "values": {"sites": {"Cd": {"Vzz_1e21_V_per_m2": -16.0, "asymmetry": 0.42}, "N": {"Vzz_1e21_V_per_m2": -5.14, "asymmetry": 0.23, "Vzz_axis": "at 71° to the line to its nearest atom, an H", "isotope": "14N", "quadrupole_coupling_size_MHz": 2.54, "highest_NQR_line_MHz": 2.05}, "H1": {"Vzz_1e21_V_per_m2": 3.69, "asymmetry": 0.06, "isotope": "2H", "quadrupole_coupling_size_MHz": 0.255, "highest_NQR_line_MHz": 0.195}, "H2": {"Vzz_1e21_V_per_m2": 3.06, "asymmetry": 0.11, "isotope": "2H", "quadrupole_coupling_size_MHz": 0.212, "highest_NQR_line_MHz": 0.164}, "F": {"Vzz_1e21_V_per_m2": -3.31, "asymmetry": 0.66}}}, "ground_state": {"method": "r²SCAN+rVV10", "program": "dft", "energy_above_hull_meV_per_atom": 0, "magnetic_order": "none"}, "notes_on_the_results": {"notes": ["By Löwdin's projections, N's p orbital along the axis of Vzz holds 1.72 electrons, and the two across it 1.36 each on average. These counts move charge from anions to cations, so they compare only between sites with like neighbours, and to about 0.03 electron. In our tests such counts followed large changes of a gradient, but not always those of about 10%."]}, "run_times": {"this_property": ["r²SCAN+rVV10 single point with electric field gradients (11 atoms, 448 k-points): 5 s on 16 vCPUs (Intel Xeon).", "r²SCAN+rVV10 single point (11 atoms, 448 k-points): 8 s on 16 vCPUs (Intel Xeon).", "Together these used 3.5 vCPU-minutes."]}}